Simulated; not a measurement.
{"formula": "Ag2Se2O7", "space_group": "P2_1/c", "property": "refractive index and optical absorption", "method": {"name": "r²SCAN by independent particles, moved to HSE06's gap, without excitons, local fields, phonons or spin–orbit coupling", "program": "dft", "known_error": "In our tests on 54 crystals with direct gaps over 1.2 eV, it missed the refractive index measured below the gap by 3% on average, while Abbe numbers were about a quarter too high, and absorption near the edge was often only half the measured."}, "notes": ["The onsets share the error of HSE06's gap. In our tests on 80 compounds of Cu or Ag, HSE06 missed the measured gap by 0.35 eV on average, and was usually too narrow.", "The remaining notes are on the crystal's structure and ground state.", "r²SCAN puts Cu's and Ag's filled d levels too high, so such a compound's gap is typically 0.8 to 1.5 eV too narrow, and can close."], "caution": "Some of these results are doubtful; see the notes after them.", "values": {"refractive_index_at_long_wavelengths": 1.99, "electronic_permittivity": 3.97, "refractive_index_at_589_nm": 2.11, "refractive_index_at_589_nm_by_polarisation": {"at 45° from c": 2.07, "at 40° from a": 2.13, "along b": 2.14}, "birefringence_at_long_wavelengths": 0.051, "birefringence_at_589_nm": 0.077, "abbe_number": null, "onset_of_direct_absorption_at_1_per_μm_eV": 2.65, "onset_above_band_gap_eV": 0.67, "onset_of_direct_absorption_at_10_per_μm_eV": 3.26, "direct_absorption_at_589_nm_per_μm": 0, "efficiency_of_an_ideal_solar_cell_0.5_μm_thick_by_direct_absorption_percent": 8.7}, "structure": {"cell": {"a": 4.989, "b": 11.479, "c": 5.821, "beta": 95.05}, "sites": [["Ag", "4e", 0.4029, 0.1489, 0.6126], ["Se", "4e", 0.1289, 0.6151, 0.3384], ["O", "2a", 0, 0, 0], ["O", "4e", 0.1354, 0.1902, 0.2546], ["O", "4e", 0.2762, 0.5491, 0.1354], ["O", "4e", 0.3373, 0.6837, 0.5229]], "relaxed_in": "r²SCAN", "starting_structure": "a calculated one from the Alexandria database"}, "ground_state": {"method": "r²SCAN", "program": "dft", "energy_above_hull_meV_per_atom": 57, "magnetic_order": "none"}, "notes_on_the_results": {"notes": ["Every transition is moved up by 1.28 eV, which makes the least direct gap 2.26 eV, as in HSE06. The band gap in HSE06 is 1.98 eV, and without phonons nothing is absorbed between the two.", "The transition across r²SCAN's least direct gap, at Γ, is forbidden or nearly so: its Kane energy 2|p|²/m is under 0.01 eV. The first transition at that point whose mean Kane energy is 1 eV or more lies 2.89 eV higher.", "Direct absorption that is under 1 per μm, but can still matter in a thick piece, begins at the least direct gap of 2.26 eV.", "Some polarisation reaches 1 per μm at 2.49 eV, and at 2.73 eV all of them do, a spread of 0.24 eV. The first polarisation lies at 33° from c and the last at 22° from a, 85° apart.", "Up to 9 eV, the mean ε₂, smoothed by 0.1 eV, has peaks of 3.6 at 3.9 eV, 2.4 at 5.6 eV and 2.3 at 7.4 eV.", "The mean index rises by 0.1382 from 656 to 486 nm, for an Abbe number of 8.1, which doesn't count, since the crystal absorbs at or near those wavelengths.", "Sunlight (AM1.5G) offers 14.9 mA/cm² above the band gap of 1.98 eV, of which a film 500 nm thick on a mirror, with no reflection at its front, absorbs 5.7 by direct transitions. With only the radiative loss of a perfect absorber with that gap, a film's efficiency would be 8.7%. That is as uncertain as the absorption near the edge.", "The shift exceeds the gap that it corrects, so the strength of the absorption near the edge is uncertain.", "The remaining notes are on the crystal's structure and ground state.", "Another structure of this formula, one built by analogy with a form of Ag₂S₂O₇, in space group P-1, lies 37 meV per atom below the crystal."]}, "run_times": {"this_property": ["HSE06 single point with band energies (22 atoms, 48 k-points, bands at 1 k-point): 46 s on 16 vCPUs (AMD EPYC).", "r²SCAN single point with independent-particle optics (22 atoms, 96 k-points, 182 bands, k·p interpolation between the k-points): 41 s on 16 vCPUs (AMD EPYC).", "r²SCAN single point with independent-particle optics (22 atoms, 96 k-points, 1 k-point for the optics, 29 empty bands): 26 s on 16 vCPUs (Intel Xeon).", "Together these used 30 vCPU-minutes."]}}